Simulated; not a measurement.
{"formula": "Pd2AuBi2", "space_group": "Immm", "property": "orbital make-up of the electronic states", "method": {"name": "r²SCAN, with Löwdin's projections of the states", "program": "our DFT code", "known_error": "In our tests on 61 crystals, our DFT code and VASP agreed within 0.05 eV on a centre and 1 point on a share nine times in ten, but another choice of orbitals often changes a share by 10 to 60% of itself, and typically moves a centre by 0.1 eV, or by 0.3 for an early metal's d and 0.7 for a metal's p."}, "notes": ["Our DFT code projects the states on free atoms' orbitals, made orthogonal by Löwdin's method, and our own script averages over energy, so counts and shares are approximate.", "A shell's centre is the mean energy of the middle 80% of its filled states, over all its element's atoms, and its marks are the means around their 10% and 90% points. Its count includes its share of the bonds, so a formally empty shell has one too.", "Energies are from the Fermi level, and states are counted down to −12 eV, or −17 for Bi 6s and Bi 6p. A shell may have gaps between its marks, so its centre is a mean and needn't be a level. Weight in a distant band can pull a mark far out, and the centre too.", "Densities of states are of both spins, and are converged to about 5%, except beside narrow peaks and in dips. Those at the Fermi level are averaged over about 0.1 eV, so beside a steep edge they take in its tail.", "The rest of the states lies in shells that aren't named, such as most elements' outer s, or in no orbital, as between the atoms. Most metals' empty p shells aren't projected on, so their neighbours' counts and shares take in part of that weight.", "These states are calculated without spin–orbit coupling, which would split Au 5d and Bi 6p."], "structure": {"cell": {"a": 3.941, "b": 6.546, "c": 8.188}, "sites": [["Pd", "4g", 0, 0.2879, 0], ["Au", "2b", 0, 0.5, 0.5], ["Bi", "4i", 0, 0, 0.2929]], "relaxed_in": "r²SCAN", "starting_structure": "a calculated one from the Alexandria database"}, "values": {"filled_shells": {"Pd 4d": {"electrons_per_atom": 9.4, "centre_eV": -2.93, "lower_mark_eV": -4.9, "upper_mark_eV": -1.5}, "Au 5d": {"electrons_per_atom": 9.7, "centre_eV": -4.36, "lower_mark_eV": -5.5, "upper_mark_eV": -2.3}, "Bi 6s": {"electrons_per_atom": 1.9, "centre_eV": -10.87, "lower_mark_eV": -12.3, "upper_mark_eV": -3.6}, "Bi 6p": {"electrons_per_atom": 3.1, "centre_eV": -3.43, "lower_mark_eV": -6.0, "upper_mark_eV": -0.7}}, "states_at_the_fermi_level_per_eV_per_atom": 0.39, "mean_states_per_eV_per_atom_in_ranges_from_the_fermi_level": {"−1.5 to 0 eV": 0.57, "−0.3 to 0 eV": 0.38, "0 to 0.3 eV": 0.4, "0 to 1.5 eV": 0.38}, "shares_at_the_fermi_level_percent": {"Bi 6p": 53, "Pd 4d": 24, "Au 5d": 5, "Bi 6s": 4, "the rest": 13}, "states_at_the_fermi_level_per_eV_per_atom_of_its_element": {"Pd 4d": 0.24, "Au 5d": 0.1, "Bi 6s": 0.039, "Bi 6p": 0.52}}, "ground_state": {"method": "r²SCAN", "program": "our DFT code", "energy_above_hull_meV_per_atom": 84, "magnetic_order": "none"}, "notes_on_the_results": {"notes": ["Within 1.5 eV of the Fermi level the density of states, per eV and atom and averaged over about 0.1 eV, is highest (1.01) at −1.10 eV. Within 1.5 eV of the Fermi level it is lowest (0.33) at +1.45 eV."]}, "run_times": {"this_property": ["Our DFT code, r²SCAN single point with density of states (5 atoms, 11×11×11 k-mesh, 19×19×19 k-mesh for the density of states): 19 s on 16 vCPUs (AMD EPYC)."]}}